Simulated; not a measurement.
{"formula": "KScIn2Cl6", "space_group": "R-3", "property": "relaxed structure and formation energy", "method": {"name": "r²SCAN+rVV10", "program": "dft"}, "notes": ["A learned potential took the relaxation's first steps, and DFT finished it. No distortion of lower symmetry was looked for, except any that an order of spins or orbitals brings, so the crystal may be unstable against one.", "The hull is built from a list of measured and predicted phases of these elements, in the same method. Most of those were relaxed by a learned potential and then loosely by DFT, which in a few left the potential's cell as it was.", "In our tests the cohesive energies of 22 transition metals missed by 0.4 eV per atom on average, and a compound carries its elements' errors in proportion.", "Our list of phases has no other structure of this formula, so none was compared.", "The gap of a halide in r²SCAN+rVV10 is typically 25 to 35% too narrow, by our tests."], "caution": "Some of these results are doubtful; see the notes after them.", "values": {"formation_energy_eV_per_atom": -1.873, "energy_above_hull_meV_per_atom": 16, "cohesive_energy_eV_per_atom": 3.7, "band_gap_eV": 3.24, "gap_is_direct": false, "least_direct_gap_eV": 3.36, "density_g_per_cm3": 3.0, "volume_Å3_per_atom": 29.18, "magnetic_order": "none", "dimensions_of_bonding": 3, "is_polar": false, "nearest_neighbours_Å": {"Sc–Cl": 2.48, "K–Cl": 3.06, "In–Cl": 3.07}, "neighbours": {"K": "6 Cl at 3.06 Å", "Sc": "6 Cl at 2.48 Å [ScCl₆ octahedron]", "In": "6 Cl (3 at 3.07 and 3 at 3.25 Å)", "Cl": "1 Sc at 2.48 Å, 1 K at 3.06 Å and 2 In at 3.07 and 3.25 Å"}, "shortest_distances_of_other_pairs_Å": {"Sc–In": 3.8}, "lowest_mixture_of_other_formulas": [{"formula": "ScIn3Cl6", "space_group": "C2/c", "share_of_atoms": 0.667, "formation_energy_eV_per_atom": -1.614, "structure_is_by_analogy": true}, {"formula": "K3ScCl6", "space_group": "P2_1/c", "share_of_atoms": 0.333, "formation_energy_eV_per_atom": -2.438, "structure_is_from": "the Materials Project"}], "energy_above_that_mixture_meV_per_atom": 16}, "structure": {"cell": {"a": 7.92, "c": 16.117}, "sites": [["K", "3a", 0, 0, 0], ["Sc", "3b", 0, 0, 0.5], ["In", "6c", 0, 0, 0.2641], ["Cl", "18f", 0.0423, 0.2711, 0.5913]], "relaxed_in": "r²SCAN+rVV10", "before_relaxation": {"source": "a calculated one from the Alexandria database", "space_group": "R3", "cell": {"a": 7.687, "c": 18.859}, "sites": [["K", "3a", 0, 0, 0], ["Sc", "3a", 0, 0, 0.4937], ["In", "3a", 0, 0, 0.2832], ["In", "3a", 0, 0, 0.7834], ["Cl", "9b", 0.0344, 0.428, 0.231], ["Cl", "9b", 0.0951, 0.7049, 0.0767]]}}, "notes_on_the_results": {"notes": ["The crystal's relaxation moved far from the starting structure.", "The crystal's relaxation began in space group R3 with 10 atoms in the primitive cell, and ended within 0.03 Å of the higher symmetry of space group R-3.", "Through its 6 Cl, Sc shares faces with 2 In, and corners with 6 In. Through its 6 Cl, In shares a face with 1 Sc, edges with 3 In, and corners with 3 Sc. That count leaves out K.", "The formation energy is relative to bcc K, hcp Sc (ferromagnetic in r²SCAN+rVV10, unlike the real metal; the moments lower that metal by about 40 meV per Sc atom), fcc In and Cl₂ molecules.", "No moments survive from a start with parallel spins.", "The band gap is indirect, from the zone-boundary point k = (0, 0, 1.5) to Γ. The least direct gap lies at the zone-boundary point k = (0, 0, 1.5). Here k is in the reciprocal axes of the conventional cell."], "on_the_method": {"known_error": "On compounds with a large volume per atom in our tests, it missed measured formation enthalpies by 0.06 eV per atom and volumes by 1.7% on average. Its competing phases and elements may have used any of our builds. Put on one zero, their energies agreed within 0.13 meV per atom in nine of ten, but about one magnetic run in fifty ended in another state."}}, "run_times": {"relaxation_and_ground_state": ["The learned potential PET-MAD, first guess at the structure, which DFT may not use (10 atoms): 10 s on 4 vCPUs (AMD EPYC).", "r²SCAN+rVV10 single point (10 atoms, 3×3×3 k-mesh, spin-polarised): 7 s on 4 vCPUs (AMD EPYC).", "r²SCAN+rVV10 relaxation (10 atoms, 3×3×3 k-mesh, 9 steps): 19 s on 4 vCPUs (AMD EPYC).", "r²SCAN+rVV10 relaxation, 2 runs (10 atoms): 4 s (50 k-points, 3 steps) and 6 s (162 k-points, 2 steps) on 16 vCPUs (AMD EPYC).", "r²SCAN+rVV10 single point with band energies (10 atoms, 50 k-points, bands at 46 k-points): 11 s on 16 vCPUs (Intel Xeon).", "r²SCAN+rVV10 single point with band energies (10 atoms, 50 k-points, bands at 37 k-points): 10 s on 4 vCPUs (AMD EPYC).", "Together these used 8.7 vCPU-minutes."]}}